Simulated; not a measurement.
{"formula": "VP2O7", "space_group": "P2_1/c", "property": "refractive index and optical absorption", "method": {"name": "r²SCAN+U by independent particles, moved to HSE06's gap, without excitons, local fields, phonons or spin–orbit coupling", "program": "dft", "known_error": "We have no test on magnets, and in our tests on 54 other crystals with direct gaps over 1.2 eV, it missed the refractive index measured below the gap by 3% on average."}, "notes": ["The onsets share the error of HSE06's gap. In our tests on seven magnetic oxides of Ti or V, HSE06's gap was 0.9 to 2.2 eV wider than the measured one.", "The remaining notes are on the crystal's structure and ground state.", "r²SCAN+U can choose the wrong magnetic order, or give one to a crystal that really has none.", "A U can give moments to a compound with one d electron that really has none, as it does the metal SrVO₃, and VO₂, whose ions really pair."], "caution": "Some of these results are doubtful; see the notes after them.", "values": {"refractive_index_at_long_wavelengths": 1.8, "electronic_permittivity": 3.25, "refractive_index_at_589_nm": 1.86, "refractive_index_at_589_nm_by_polarisation": {"at 10° from c": 1.75, "along b": 1.82, "nearly perpendicular to the bc plane": 2.0}, "birefringence_at_long_wavelengths": 0.202, "birefringence_at_589_nm": 0.247, "abbe_number": 17, "onset_of_direct_absorption_at_1_per_μm_eV": 2.99, "onset_above_band_gap_eV": 0.03, "onset_of_direct_absorption_at_10_per_μm_eV": 4.24, "direct_absorption_at_589_nm_per_μm": 0, "efficiency_of_an_ideal_solar_cell_0.5_μm_thick_by_direct_absorption_percent": 2.8}, "structure": {"cell": {"a": 8.463, "b": 5.136, "c": 13.257, "beta": 117.74}, "sites": [["V", "4e", 0.2303, 0.2423, 0.4663], ["P", "4e", 0.1977, 0.7326, 0.6151], ["P", "4e", 0.3293, 0.7427, 0.8619], ["O", "4e", 0.0145, 0.7113, 0.1083], ["O", "4e", 0.2123, 0.0471, 0.0857], ["O", "4e", 0.2178, 0.5452, 0.3752], ["O", "4e", 0.2476, 0.5751, 0.0498], ["O", "4e", 0.2553, 0.0298, 0.3544], ["O", "4e", 0.3376, 0.7171, 0.2452], ["O", "4e", 0.4765, 0.2306, 0.0474]], "relaxed_in": "r²SCAN+U (U = 1 eV on V)", "starting_structure": "a calculated one from the Alexandria database"}, "ground_state": {"method": "r²SCAN+U", "program": "dft", "energy_above_hull_meV_per_atom": 0, "magnetic_order": "antiferromagnetic"}, "notes_on_the_results": {"notes": ["Every transition is moved up by 1.66 eV, which makes the least direct gap 2.97 eV, as in HSE06. That is also its band gap.", "The transition across r²SCAN+U's least direct gap is forbidden or nearly so: its Kane energy 2|p|²/m is under 0.01 eV. No transition at that point up to 3.0 eV higher has a mean Kane energy of 1 eV.", "The polarisations' onsets lie close together: their spread, from where one reaches 1 per μm to where all do, is 0.07 eV.", "Up to 10 eV, the mean ε₂, smoothed by 0.1 eV, has peaks of 2.9 at 4.5 eV, 2.9 at 5.2 eV, 1.9 at 7.4 eV and 1.0 at 9.8 eV.", "Sunlight (AM1.5G) offers 2.1 mA/cm² above the band gap of 2.97 eV, of which a film 500 nm thick on a mirror, with no reflection at its front, absorbs 1.2. With only the radiative loss of a perfect absorber with that gap, a film's efficiency would be 2.8%. That is as uncertain as the absorption near the edge.", "The shift exceeds the gap that it corrects, so the strength of the absorption near the edge is uncertain. Where that absorption is strong, the index is uncertain too, even at long wavelengths. In a magnet one shift for all transitions is crude, and those within an ion's own shell, which colour many such crystals, are missing."]}, "run_times": {"this_property": ["HSE06 single point with band energies (80 atoms, 6 k-points, bands at 3 k-points, spin-polarised): 3.8 min on 32 vCPUs (Intel Xeon).", "r²SCAN+U single point with independent-particle optics (80 atoms, 40 k-points, 524 bands, k·p interpolation between the k-points, spin-polarised): 4.5 min on 16 vCPUs (AMD EPYC).", "r²SCAN+U single point with independent-particle optics (80 atoms, 40 k-points, 1 k-point for the optics, 139 empty bands, spin-polarised): 13 min on 16 vCPUs (Intel Xeon).", "Together these used 6.8 vCPU-hours."]}}